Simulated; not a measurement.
{"formula": "La2Fe2Si2B", "space_group": "C2/m", "property": "magnetic ground state among collinear orders", "method": {"name": "r²SCAN", "program": "dft", "known_error": "On metals of V to Ni other than oxides and halides in our tests, it told rightly whether a magnet has a net moment or is an antiferromagnet in 82 of 96, made strong magnets' net moments 14% too large on average, and gave moments to 13 of 22 that have no magnetic order. Its competing phases and elements may have used any of our builds. Put on one zero, their energies agreed within 0.13 meV per atom in nine of ten, but about one magnetic run in fifty ended in another state."}, "notes": ["The moments are spins alone, and a site's is that within a sphere whose radius is about 0.4 of its atom's shortest bond.", "r²SCAN puts the magnetic metals Cr, Fe and Co too low in energy beside many of their compounds, so one that has been made can seem unstable, most of all where that element is among its competing phases.", "Plain r²SCAN's moments in the antiferromagnetic metals that we tested were about right where the measured ones are large, but 1 to 2 μB too high where those are about 2 μB or less. Plain r²SCAN also gives moments, small or large, to many metals that have no magnetic order."], "caution": "Some of these results are doubtful; see the notes after them.", "values": {"magnetic_order": "antiferromagnetic", "kind_of_order_is_decided_in_this_method": true, "net_moment_μB_per_formula_unit": 0.0, "site_moments_μB": {"Fe": [1.37, -1.37]}, "list_of_orders": [{"order": "the ground state's order (spins opposed in all of the Fe–Fe pairs at 3.01 Å, all at 3.79 Å and all at 5.45 Å)", "energy_meV_per_magnetic_atom": -77}, {"order": "spins opposed in all of the Fe–Fe pairs at 3.01 Å, none at 3.79 Å and none at 5.45 Å", "energy_meV_per_magnetic_atom": -40}, {"order": "spins opposed in none of the Fe–Fe pairs at 3.01 Å, all at 3.79 Å and none at 5.45 Å (0.9 μB on Fe)", "energy_meV_per_magnetic_atom": -11.1}, {"order": "spins opposed in none of the Fe–Fe pairs at 3.01 Å, all at 3.79 Å and all at 5.45 Å (0.8 μB on Fe)", "energy_meV_per_magnetic_atom": -9.2}, {"order": "no moments", "energy_meV_per_magnetic_atom": 0}]}, "structure": {"cell": {"a": 11.217, "b": 4.155, "c": 7.269, "beta": 129.72}, "sites": [["La", "4i", 0.4425, 0, 0.6969], ["Fe", "4i", 0.1999, 0, 0.0883], ["Si", "4i", 0.1912, 0, 0.7624], ["B", "2a", 0, 0, 0]], "relaxed_in": "r²SCAN", "starting_structure": "a guess, made by putting other elements into a structure that a learned potential had relaxed, and scaling its cell"}, "ground_state": {"method": "r²SCAN", "program": "dft", "energy_above_hull_meV_per_atom": 101}, "notes_on_the_results": {"notes": ["By their coarse meshes of k-points, the list's energies can be several meV off.", "Spins are opposed in all of the Fe–Fe pairs at 3.01 Å and in all at 3.79 Å. The spins form alternating (1 0 −1) layers, 1.6 to 2.0 Å apart.", "This is the lowest state found from 25 collinear starts. The list's distances and energies, per Fe, are from rougher runs with fewer k-points, on one structure close to the final one. With the two compared states relaxed and with the full k-points, this state lies 47 meV per Fe below the state without moments."]}}